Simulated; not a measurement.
{"formula": "LaScO3", "space_group": "Pnma", "property": "point defect", "of": {"defect": "Mg on La's site"}, "method": {"name": "r²SCAN supercell at one k-point, searched from several starting structures in PBEsol, corrected for its size, and set against HSE06's band edges", "program": "VASP 6.6.1, with our DFT code for the band edges and the permittivity, and pydefect 0.10.1 for the correction", "known_error": "Twenty-four acceptors' levels were 0.26 eV from measured ones on average, and mostly too deep, and localised holes were up to 0.8 eV too deep; formation energies were 0.5 eV off for Schottky and Frenkel pairs, nearly all in halides, and a like calculation of neutral oxygen vacancies was 0.8 eV off."}, "notes": ["Charges from +1 to −1 were calculated, in a supercell of 80 atoms whose images lie 11.4 Å apart. There, at one mean-value k-point, away from Γ, VASP relaxed seven defect structures with PBEsol, and then, with r²SCAN, the best at each charge that the defect held. A relaxation stops, often at its first step in the second functional, once it is predicted to gain under 4 meV more in the first or 8 meV in the second, and that gain is counted. One that runs out of steps may have up to 50 meV left. The size correction (after Kumagai and Oba) uses a static permittivity of 29 to 31 by axis.", "The remaining notes are on the crystal's structure and ground state.", "The gap in r²SCAN is typically 20 to 30% too narrow, by our tests."], "caution": "Some of these results are doubtful; see the notes after them.", "values": {"host_band_gap_eV": 5.85, "stable_charges": [1, 0, -1], "transition_levels": [{"charges": "+1/0", "above_valence_band_eV": null, "below_conduction_band_eV": null}, {"charges": "0/-1", "above_valence_band_eV": 0.75, "below_conduction_band_eV": 5.1, "kind": "hole localised at the defect"}], "formation_energy_with_fermi_level_at_valence_band_top_eV": {"+1": 2.32, "0": 2.67, "-1": 3.43}, "formation_energy_with_fermi_level_in_mid_gap_eV": 0.5, "growth_for_these_energies": {"favours_the_defect": "most", "chemical_potentials_from_elements_at_0_K_eV": {"Mg": -4.85, "La": -7.87}, "in_equilibrium_with": ["O₂ gas at 1000 K and 1 bar", "solid Sc₂O₃ from the Materials Project", "solid MgO from the Materials Project"]}, "unpaired_electrons": {"+1": 0, "0": 1, "-1": 0}, "capture_of_a_carrier": {"charge_before": 0, "captures": "electron", "zero_phonon_line_eV": 5.09, "relaxation_energy_eV": 1.01, "mean_phonon_energy_meV": 52, "huang_rhys_factor": 19.4, "classical_barrier_to_nonradiative_capture_eV": 4.11, "emission_peak_if_radiative_eV": 4.08, "emission_width_at_300_K_eV": 0.62}}, "structure": {"cell": {"a": 5.796, "b": 8.097, "c": 5.678}, "sites": [["La", "4c", 0.0438, 0.25, 0.4891], ["Sc", "4a", 0, 0, 0], ["O", "4c", 0.4679, 0.25, 0.598], ["O", "8d", 0.2042, 0.5522, 0.7043]], "relaxed_in": "r²SCAN", "starting_structure": "a measured one from the Crystallography Open Database"}, "ground_state": {"method": "r²SCAN", "program": "our DFT code", "energy_above_hull_meV_per_atom": 0, "magnetic_order": "none"}, "notes_on_the_results": {"notes": ["Aligned by the mean electrostatic potential, HSE06's valence-band top lies 0.70 eV below r²SCAN's, and its conduction-band bottom 0.62 eV above r²SCAN's, whose gap is 4.53 eV with the supercell's settings. Unless it is said below, a deep level stays put while those edges move, so its depth changes by that edge's shift.", "The level (+1/0) isn't settled, since if the localised hole comes out too deep, it comes out too near the valence band. The crossing (+1/−1) doesn't depend on that, and lies 0.55 eV above the valence-band top. At the level (0/−1) the hole is localised on a single O (one with 3 La and 2 Sc neighbours). Its energy is taken from the orbital that it empties, in the distorted cell with that orbital filled, since r²SCAN would spread it out, and moves with the valence-band top from r²SCAN to HSE06.", "At a charge of −1, it has 4 O at 2.00 to 2.14 Å, where La had 8 O at 2.39 to 2.89 Å (of which 5 O are now 3.46 to 3.78 Å away), and lies 1.1 Å off the site. At a charge of +1, it has 6 O at 2.02 to 2.80 Å, where La had 8 O at 2.39 to 2.89 Å (of which 2 O are now 3.30 to 3.53 Å away), and lies 0.6 Å off the site, and one O atom has moved 1.4 Å off its site. At a charge of 0 the defect has the localised hole. 70% of its orbital is on one O, with 12% in all on two more O nearby. The first O's 2 bonds to Sc, of 2.05 Å, lengthen by 0.11 Å, and its 3 bonds to La, of 2.35 to 3.31 Å, change by between −0.11 and +0.19 Å.", "At a charge of 0 the defect can capture an electron from the conduction-band bottom, which frees 5.09 eV. The atoms then move, by 2.6 amu^½ Å in mass-weighted distance, and give 1.01 eV to phonons, so the emission peaks at 4.08 eV. Of that relaxation, 0.32 eV is the correction for the cell's size, mostly for the ions' polarisation beyond it. The motion and its forces are only those within the cell. By the forces that set off that motion, the phonons' mean energy is 52 meV, and so the Huang–Rhys factor is 19. That makes the band 0.54 eV wide at half its height in the cold, and 0.62 eV at 300 K. The two states' parabolas cross 4.1 eV up, which is the classical barrier to capture without light. Any error in HSE06's gap passes into these energies. Stiff modes rule the phonons' mean energy, so the Huang–Rhys factor is a lower bound. In our tests in GaN, this method's emission peaks were 0.15 to 0.9 eV too low.", "Much of the conduction-band bottom lies on La, whose 4f levels r²SCAN misplaces, so the defect's levels are less sure than usual.", "By this method a hole also traps itself in the perfect crystal, by 0.35 eV, so no more than the rest of its depth binds it to the defect.", "These numbers aren't settled, and are only for information. Counted from the valence-band top, the runs put the level (+1/0) at 0.35 eV.", "O₂ is taken as no richer than at 1000 K and 1 bar, and all else is at 0 K. With the Fermi level less than 2.42 eV below the conduction-band bottom its energy is below zero, so it would form until it had pushed the Fermi level back.", "The charge 0 is stable by only 0.20 eV, which is within this method's error, so it may not be stable at all. Places off the site weren't searched at a charge of −1, and so small an ion may lie lower at one. This Mg has no valence electron left to give once the defect's charge is −1, so at +1 the further holes are on the host's atoms, some of which may have formed a new bond. Only the nearest neighbours are listed, so longer bonds may be left out. HSE06 often makes so wide a gap too narrow, by a few tenths of an eV or, in the widest, by over 2 eV, so levels may lie further from one edge or both than is given, and one just inside the true gap may be missed. The edges' error also passes into the formation energies of charged states, and of those with a shallow or localised carrier."]}, "run_times": {"this_property": ["Our DFT code, r²SCAN single point (20 atoms, 36 k-points): 10 s on 4 vCPUs (AMD EPYC).", "Our DFT code, HSE06 single point with band energies (20 atoms, 24 k-points, bands at 4 k-points): 71 s on 16 vCPUs (AMD EPYC).", "Our DFT code, r²SCAN single point with band energies (20 atoms, 90 k-points, bands at 4 k-points): 12 s on 4 vCPUs (AMD EPYC).", "Our DFT code, r²SCAN DFPT Γ-point phonons, permittivity and Born charges with their ground state (20 atoms, 36 k-points, further k-points of its own for the field's response): 31 s on 16 vCPUs (AMD EPYC).", "pydefect, finite-size charge corrections, 16 runs: 2 to 4 s each on 4 vCPUs, summing to 50 s.", "Its runs, timed or not, include those on the perfect crystal, and any on an element, but not those behind its hull of competing phases."]}}